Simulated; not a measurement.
{"formula": "CsNiF3", "space_group": "P6_3/mmc", "property": "refractive index and optical absorption", "method": {"name": "r²SCAN+U by independent particles, moved to HSE06's gap, without excitons, local fields, phonons or spin–orbit coupling", "program": "dft", "known_error": "We have no test on magnets, and in our tests on 54 other crystals with direct gaps over 1.2 eV, it missed the refractive index measured below the gap by 3% on average."}, "notes": ["In a magnet one shift for all transitions is crude, and those within an ion's own shell, which colour many such crystals, are missing.", "The onsets share the error of HSE06's gap. In our tests on 44 magnetic insulators of 3d metals, HSE06 missed the measured gap, mostly an edge of absorption, by 0.7 eV on average, and was usually too wide.", "The remaining notes are on the crystal's structure and ground state.", "In our tests on five chlorides and bromides, the gap in r²SCAN with a U was up to 1.5 eV too narrow. We have tested no fluoride, whose gap may be several eV too narrow.", "r²SCAN+U can choose the wrong magnetic order, or give one to a crystal that really has none."], "structure": {"cell": {"a": 6.046, "c": 14.532}, "sites": [["Cs", "2b", 0, 0, 0.25], ["Cs", "4f", "1/3", "2/3", 0.0951], ["Ni", "2a", 0, 0, 0], ["Ni", "4f", "1/3", "2/3", 0.6539], ["F", "6h", 0.5257, 0.0514, 0.25], ["F", "12k", 0.166, 0.332, 0.5785]], "relaxed_in": "r²SCAN+U (U = 2.4 eV on Ni)", "starting_structure": "a calculated one from the Materials Project"}, "values": {"refractive_index_at_long_wavelengths": 1.6, "electronic_permittivity": 2.56, "refractive_index_at_589_nm": 1.61, "refractive_index_at_589_nm_by_polarisation": {"across c": 1.61, "along c": 1.62}, "birefringence_at_long_wavelengths": 0.005, "birefringence_at_589_nm": 0.005, "abbe_number": 69, "onset_of_direct_absorption_at_1_per_μm_eV": 6.2, "onset_above_band_gap_eV": 0.3, "onset_of_direct_absorption_at_10_per_μm_eV": 6.29, "direct_absorption_at_589_nm_per_μm": 0, "efficiency_of_an_ideal_solar_cell_0.5_μm_thick_by_direct_absorption_percent": 0.0}, "ground_state": {"method": "r²SCAN+U", "program": "dft", "energy_above_hull_meV_per_atom": 15, "magnetic_order": "ferrimagnetic"}, "notes_on_the_results": {"notes": ["Every transition is moved up by 1.13 eV, which makes the least direct gap 6.15 eV, as in HSE06. The band gap in HSE06 is 5.89 eV, and without a phonon or the flip of a spin nothing is absorbed between the two.", "The transition across r²SCAN+U's least direct gap, at M, is forbidden or nearly so: its Kane energy 2|p|²/m is under 0.01 eV. The first transition at that point whose mean Kane energy is 1 eV or more lies 2.52 eV higher.", "The polarisations' onsets lie close together: their spread, from where one reaches 1 per μm to where all do, is 0.03 eV.", "Up to 13 eV, the mean ε₂, smoothed by 0.1 eV, has peaks of 0.89 at 6.5 eV, 1.0 at 7.3 eV, 1.1 at 8.8 eV and 1.8 at 11.5 eV.", "The remaining notes are on the crystal's structure and ground state.", "The crystal lies 15 meV per atom above another structure of this formula, one from the Materials Project in space group R-3m."]}, "run_times": {"this_property": ["HSE06 single point with band energies (30 atoms, 18 k-points, bands at 2 k-points, spin-polarised): 65 s on 16 vCPUs (AMD EPYC).", "r²SCAN+U single point with independent-particle optics (30 atoms, 108 k-points, 272 bands, k·p interpolation between the k-points, spin-polarised): 89 s on 16 vCPUs (AMD EPYC).", "r²SCAN+U single point with independent-particle optics (30 atoms, 108 k-points, 1 k-point for the optics, 89 empty bands, spin-polarised): 52 s on 16 vCPUs (AMD EPYC).", "Together these used 55 vCPU-minutes."]}}